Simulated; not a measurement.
{"material": "amorphous Zr₇₃Hf₂₇ oxynitride with 49% N", "nominal_atomic_percent": {"Hf": 10.36, "N": 30.2, "O": 31.43, "Zr": 28.01}, "how_its_cells_were_made": "The learned potential PET-MAD-S 1.6 cooled 6 melts of about 100 atoms (starting temperature 4300 to 4500 K) at 94 to 300 K/ps, with its pressure corrected to DFT's, to 45% of their starting temperature, and then to 300 K in a few ps. VASP, in r²SCAN+rVV10 without spin, then relaxed each glass's atoms and volume at 0 K. Springs kept the hot anions from pairing. So fast a quench leaves more disorder than a real glass has, and the composition may really crystallise or unmix.", "cell": "Number 6 of 6. One cell's values scatter about the glass's.", "atoms_in_the_cell": {"Hf": 11, "N": 30, "O": 33, "Zr": 28}, "structure": {"method": "A learned potential's quench, last relaxed in r²SCAN+rVV10 by our DFT code.", "cubic_cell_side_angstrom": 11.023, "positions_angstrom": {"Hf": [[4.35, 5.27, 5.87], [1.52, 1.31, 9.12], [4.18, 2.34, 7.61], [9.22, 4.61, 5.69], [8.92, 2.31, 2.99], [0.58, 8.18, 1.76], [8.28, 10.36, 5.26], [5.33, 8.49, 7.89], [6.45, 10.98, 1.84], [3.25, 10.65, 2.05], [9.74, 2.88, 8.58]], "N": [[4.87, 0.7, 3.09], [8.8, 9.98, 7.18], [6.59, 9.84, 9.1], [2.83, 4.35, 0.4], [11.02, 4.55, 0.91], [0.88, 8.7, 3.76], [8.84, 8.43, 4.69], [7.14, 2.71, 3.86], [4.45, 6.43, 3.89], [2.42, 6.08, 6.07], [9.91, 6.94, 1.93], [4.07, 9.13, 3.33], [2.06, 0.47, 4.08], [2.11, 2.04, 7.13], [1.55, 10.24, 8.99], [3.07, 8.96, 6.18], [1.76, 3.77, 3.13], [9.37, 9.9, 9.92], [0.22, 10.32, 5.82], [8.6, 1.6, 9.85], [1.81, 6.54, 2.53], [4.36, 10.05, 0.44], [0.15, 7.95, 7.44], [7.07, 6.89, 3.25], [3.57, 1.74, 9.57], [7.08, 9.06, 1.09], [2.99, 1.73, 1.61], [8.6, 2.92, 6.84], [6.93, 10.03, 3.59], [8.13, 3.92, 1.61]], "O": [[9.33, 0.72, 4.28], [8.17, 1.04, 1.46], [4.04, 9.91, 8.63], [8.72, 6.46, 6.73], [10.09, 9.8, 1.97], [10.65, 6.06, 4.88], [3.51, 4.32, 7.84], [5.51, 6.66, 6.69], [5.89, 1.47, 0.29], [4.42, 6.72, 0.97], [0.77, 3.36, 9.17], [3.68, 7.44, 9.05], [6.83, 0.51, 6.03], [0.45, 1.34, 10.87], [7.29, 5.02, 5.11], [6.24, 8.96, 6.06], [7.11, 6.33, 0.38], [10.64, 1.08, 8.18], [5.44, 3.63, 6.62], [1.68, 9.84, 1.06], [9.34, 6.97, 9.96], [5.96, 1.43, 8.29], [5.13, 4.02, 1.87], [5.78, 4.01, 10.21], [10.54, 4.57, 7.26], [9.91, 3.78, 3.98], [1.46, 7.56, 10.93], [4.15, 3.89, 4.35], [4.19, 1.05, 5.79], [6.4, 7.27, 9.13], [1.16, 5.88, 8.72], [10.78, 1.49, 2.29], [8.83, 4.27, 9.84]], "Zr": [[2.72, 9.14, 10.3], [0.25, 5.25, 3.06], [3.37, 5.11, 2.55], [2.23, 7.48, 7.51], [1.59, 4.11, 7.42], [3.4, 2.09, 3.76], [1.14, 2.72, 1.4], [10.64, 9.98, 8.07], [4.17, 2.82, 0.28], [6.69, 4.57, 3.02], [7.8, 0.26, 8.31], [0.16, 10.82, 3.74], [2.83, 7.79, 4.34], [7.44, 2.87, 10.91], [5.38, 7.81, 2.36], [7.78, 8.52, 10.25], [5.45, 5.99, 10.39], [5.06, 0.15, 9.78], [10.69, 8.08, 5.36], [9.8, 0.29, 0.28], [10.11, 6.41, 8.23], [5.2, 10.44, 4.72], [2.16, 10.96, 6.12], [7.17, 7.14, 5.38], [6.88, 2.52, 5.86], [8.47, 8.36, 2.62], [9.09, 5.53, 0.54], [1.39, 5.51, 10.76]]}}, "density": {"method": "The volume that VASP's r²SCAN+rVV10 gave after the learned potential's quench.", "known_error": "It was 4% from the measured density (root mean square) in 45 oxide glasses and dense films.", "g_per_cm3": 6.78}, "thermal_conductivity": {"method": "Calculated by the harmonic theory of Allen and Feldman, in r²SCAN+rVV10 without spin, by our plane-wave PAW DFT code. That relaxed the cell's atoms again at its volume, to 0.003 eV/Å, and found its force constants by perturbation theory, at 500 eV and Γ. They were interpolated to 4×4×4 wavevectors, with the long-ranged forces of the Born charges. A mode's diffusivity sums its couplings to the others by the heat flux, and we gave that sum's delta function a Gaussian's standard deviation of 1.1 meV, which is four spacings of the lower half of the modes. The modes have Bose–Einstein statistics, and the structure is frozen at every temperature. Anharmonicity, the long free paths of sound waves, any electrons' heat and a film's interfaces are left out.", "known_error": "It usually reads low, and it failed its check on films. For about 55 bulk oxide glasses at room temperature, it gave a median 0.8 of the measured value, and 0.65 to 1.1 for eight in ten. About a quarter of those were measured as diffusivities, which we multiplied by our own heat capacities. For 19 oxide and nitride films the median was 0.8 too, but that range was 0.5 to 1.6, and it predicted the changes between one laboratory's films no better than assuming none. In–Zn and In–Ga–Zn oxides read 0.45 to 0.75, and no oxide of Hf or Zr could be checked. Other temperatures are nearly unchecked, and the cold values can be much lower still, as Si₃N₄'s was at 100 K.", "at_300_k_w_per_m_k": 0.894, "along_x_y_and_z_at_300_k_w_per_m_k": [0.935, 0.914, 0.835], "by_temperature_w_per_m_k": {"100 K": 0.45, "150 K": 0.619, "200 K": 0.743, "250 K": 0.832, "300 K": 0.894, "400 K": 0.972, "500 K": 1.02, "600 K": 1.04}}, "dielectric_response": {"method": "Perturbation theory in r²SCAN+rVV10 by our DFT code, on a shifted 2×2×2 mesh, with the ions' part from the harmonic modes at Γ. One soft mode can dominate that part in a cell.", "known_error": "These weren't themselves checked against measurements. In 356 oxide cells both constants were a median 2% above those of a method in VASP, whose static constant erred by about 25% against measured oxides. That one was 1.6 to 1.8 times too high for five of nine films with much La or Zr, and only 0.4 to 0.6 of the four highest measured constants, those of Nb₂O₅, SrTa₂O₆, LaLuO₃ and a bismuth borate.", "electronic_dielectric_constant": 6.31, "static_dielectric_constant": 33.1, "mean_born_charges_e": {"Hf": 5.0, "N": -3.44, "O": -2.8, "Zr": 5.02}}, "notes_on_the_results": {"remarks": ["3 of the 6 melts showed Bragg peaks at first, and ended amorphous only when cooled again, faster."]}, "run_times": ["r²SCAN+rVV10 relaxation, perturbation theory with a field and Allen–Feldman sums in our DFT code (102 atoms): 867 s on 16 vCPUs (AMD EPYC)."]}